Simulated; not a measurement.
{"material": "amorphous SiO₂/largely crystalline HfO₂ with an oxide layer of Sn, at 3.6×10¹⁴ cations/cm²", "family": "thinner and thicker dipole layers between amorphous silica and largely crystalline hafnia", "design": {"dopant": "Sn", "codopant": null, "share": 50, "cations": 4}, "added_cations_1e14_per_cm2": {"Sn": 3.63}, "method": "Learned potentials made this structure. NEP89 quenched the two films, and PET-MAD relaxed them, and then, with every mass set to 25 u, melted the middle of the stack at 5000 K, held it at 3200 K for 4.5 ps, cooled it to 1400 K in 9 ps and then to 100 K, and relaxed it. r²SCAN at 500 eV (PAW, Γ point, dipole correction) then relaxed it for up to 12 steps, towards 0.12 eV/Å. Atoms tagged 0 stayed where the potentials put them, and those tagged 2 moved as one body. The undoped stacks' and crystalline oxides' values were calculated beforehand in the DFT code, with the same PAW files. A threshold shift is the vacuum step of a blank, which is the same stack with a layer of HfO₂, less this stack's. The blank's layer has as many cations as this one. What HSE06 adds to the blank is taken from a blank with eight. No cell was tested for whether bonds still join the silica to the hafnia.", "check_against_measurements": "At this dose the method failed its check. With La, Al and Y, mean shifts from the blank were 0.165 V off, where predicting no shift gives 0.166, though the three came out in the measured order. From the stack with no layer, which wasn't the check's zero, they were 0.05 V off. The measured values were interpolated or scaled from other doses, and the other elements and quantities are unchecked at this one. No measured shift was compared for Sn.", "limits": "There is no silicon channel, gate metal or fixed charge, and the layer was put at the interface by hand. The potentials have no explicit long-range electrostatics. PET-MAD's energies favour large dipoles more than r²SCAN's do, so it probably exaggerates differences between layers. The slab's free faces can set its gap. The melt's height is fixed by an assumed volume for each oxide, which the added thickness mostly repeats.", "note": "This is one small glass. Its step scatters from glass to glass by 0.6 to 1.2 V, depending on the layer, so only the mean of many is a prediction. A state's shares are as the DFT code divides it among the atoms, and another division would give other shares.", "zero_of_the_shifts": "The blank only adds HfO₂ to HfO₂, which should shift nothing, yet its vacuum step lies 0.21 ± 0.05 V from that of the stack with no layer, for an unknown cause. So the zero of these shifts is unsure by about that much, and those from the blank were mostly more negative than the measured ones. This layer's mean shift is negative from the blank and positive from the stack with no layer, so the calculation doesn't show which way it moves a threshold.", "threshold_shift_of_all_cells_V": {"mean": -0.082, "standard_error": 0.066, "cells": 118, "mean_from_the_stack_with_no_layer": 0.111}, "r2SCAN": {"vacuum_step_hafnia_less_silica_eV": -1.598, "slab_gap_eV": 3.27, "highest_filled_state_shares": {"Si": 0.01, "O": 0.95, "Hf": 0.04, "Sn": 0.01}, "lowest_empty_state_shares": {"Si": 0.03, "O": 0.54, "Hf": 0.07, "Sn": 0.36}, "threshold_shift_V": -0.618, "largest_force_left_eV_per_angstrom": 0.072, "dopants": {"Sn": {"effective_coordination_number": 5.05, "oxygen_bond_angstrom": 2.018, "share_of_its_oxygens_on_Si": 0.4, "share_of_its_oxygens_on_Hf": 0.7}}, "Si_O_Si_bridges": 40, "oxygens_on_one_Si": 16, "O_O_bonds": 0}, "structure_from_the_learned_potentials": {"cell_angstrom": [10.5, 10.5, 28.0], "elements": "Si O Si Si Si O O Si O O Si O O O O O Si O Si O O O O Si O Si Si O O O O Si O O O Si Si Si O O O Si Si Si Si O Si O O O O O O Si O O Si O O O O O O O O O Si O O Si O O Hf Hf O O O O Hf O Hf O O O O O O O Hf O O O O Hf Hf O O O Hf Hf O O Hf Hf O O O Hf O O O O O O O Hf Hf O Hf O O O O O O O O Hf O Hf O Hf Hf O O Hf O Hf O Hf O Hf Hf O O Sn O Sn O O Sn O O O Sn O", "tags": "000101000001100001110101011000110100001110110110101011000011010011101011212221211122111211212222122122212211221122212211112211121211211221221111111111111111", "positions_angstrom": [[4.517, 4.554, 6.263], [3.075, 4.313, 6.956], [4.161, 9.939, 6.28], [9.515, 9.257, 14.895], [8.043, 7.101, 6.346], [4.43, 0.583, 10.263], [4.951, 3.144, 5.606], [3.866, 0.668, 8.761], [1.1, 3.578, 8.623], [8.564, 9.489, 8.712], [5.426, 1.963, 6.623], [8.28, 0.972, 10.754], [7.512, 3.065, 12.363], [9.339, 2.092, 8.351], [1.422, 2.11, 6.516], [8.844, 5.83, 5.749], [1.598, 0.598, 7.096], [6.546, 9.467, 10.41], [0.884, 1.525, 12.459], [10.076, 0.174, 15.495], [9.036, 8.365, 6.408], [3.197, 6.419, 10.895], [6.899, 2.22, 7.189], [0.476, 4.701, 16.638], [2.257, 0.732, 8.575], [4.622, 5.601, 11.04], [8.106, 9.901, 10.219], [7.51, 6.721, 7.843], [4.508, 1.939, 7.977], [8.569, 0.456, 6.454], [2.821, 7.489, 13.376], [0.053, 9.172, 11.875], [5.689, 4.797, 7.37], [4.139, 4.037, 11.354], [2.621, 10.382, 6.061], [6.006, 6.187, 8.142], [9.541, 4.578, 6.465], [8.461, 1.982, 6.97], [2.149, 4.543, 13.078], [5.556, 5.878, 9.703], [9.191, 9.015, 11.038], [9.264, 9.726, 7.244], [3.084, 3.386, 12.431], [2.801, 7.741, 11.745], [1.624, 3.633, 7.07], [10.356, 8.215, 15.764], [8.686, 2.353, 11.52], [5.227, 0.574, 5.808], [0.554, 3.207, 16.025], [0.638, 4.596, 6.205], [9.518, 3.368, 10.53], [5.017, 7.252, 7.421], [0.737, 0.139, 11.676], [5.134, 9.908, 11.161], [9.304, 4.631, 8.098], [4.519, 5.859, 5.272], [5.155, 7.275, 5.795], [0.322, 10.137, 7.289], [1.236, 8.147, 11.446], [5.583, 10.379, 12.611], [6.736, 7.377, 5.411], [3.752, 2.453, 13.592], [4.384, 8.617, 5.374], [4.37, 9.854, 7.92], [0.517, 5.696, 15.342], [5.9, 4.193, 14.215], [7.019, 3.063, 13.961], [8.979, 3.137, 5.948], [3.916, 8.835, 11.33], [10.008, 3.449, 8.983], [1.946, 2.436, 11.677], [8.259, 3.537, 14.963], [3.884, 2.973, 21.208], [5.802, 6.577, 18.548], [9.128, 1.562, 20.722], [3.886, 1.601, 22.682], [2.137, 4.091, 20.906], [1.776, 5.054, 17.555], [0.386, 2.977, 21.203], [9.566, 4.913, 17.443], [5.726, 1.348, 18.573], [7.365, 7.957, 19.141], [5.633, 1.563, 20.722], [3.882, 6.861, 22.653], [8.128, 7.267, 16.924], [5.537, 8.034, 17.202], [7.308, 0.176, 18.86], [2.14, 9.348, 20.894], [7.558, 3.858, 17.401], [0.663, 0.139, 18.823], [7.385, 4.422, 22.726], [4.039, 5.525, 18.645], [3.881, 4.419, 22.728], [0.388, 8.231, 21.174], [5.633, 5.569, 22.292], [9.133, 4.088, 20.911], [5.385, 6.169, 12.338], [3.891, 9.657, 22.712], [9.138, 0.307, 22.3], [6.005, 10.082, 14.494], [5.633, 4.089, 20.916], [0.387, 4.421, 22.721], [7.388, 8.228, 21.178], [9.711, 2.108, 15.193], [0.384, 6.861, 22.646], [5.63, 6.816, 20.7], [3.864, 2.846, 19.017], [8.984, 6.644, 18.521], [5.642, 9.346, 20.897], [2.137, 6.821, 20.696], [4.023, 10.242, 15.125], [3.945, 0.279, 18.583], [7.382, 1.603, 22.683], [0.389, 9.659, 22.712], [0.387, 1.602, 22.673], [9.247, 1.06, 18.718], [3.889, 8.229, 21.176], [7.382, 6.861, 22.654], [4.193, 4.105, 17.222], [2.089, 0.225, 16.741], [8.808, 2.092, 17.017], [9.224, 9.704, 17.762], [9.129, 6.818, 20.697], [7.392, 9.658, 22.717], [7.46, 5.327, 18.873], [5.958, 5.223, 16.88], [5.778, 2.774, 17.119], [2.136, 5.569, 22.285], [2.381, 8.062, 17.017], [7.382, 2.975, 21.209], [0.426, 2.611, 19.04], [4.003, 9.38, 17.17], [9.134, 5.569, 22.287], [0.414, 7.636, 18.781], [5.905, 10.454, 16.753], [5.64, 0.307, 22.301], [2.141, 1.565, 20.721], [2.36, 6.761, 18.599], [9.137, 9.346, 20.895], [2.14, 0.307, 22.298], [5.682, 8.026, 14.493], [2.132, 1.598, 18.515], [0.658, 9.29, 17.234], [3.876, 8.055, 19.074], [7.42, 2.72, 19.08], [7.363, 9.11, 17.333], [1.203, 1.44, 14.051], [2.908, 1.376, 15.078], [6.773, 1.522, 14.394], [2.987, 2.578, 16.636], [2.16, 5.965, 14.386], [7.903, 9.385, 15.132], [10.004, 9.039, 13.38], [3.787, 5.539, 15.446], [5.456, 6.121, 14.333], [9.818, 2.065, 12.727]]}, "structure_after_r2SCAN": {"cell_angstrom": [10.5, 10.5, 28.0], "elements": "Si O Si Si Si O O Si O O Si O O O O O Si O Si O O O O Si O Si Si O O O O Si O O O Si Si Si O O O Si Si Si Si O Si O O O O O O Si O O Si O O O O O O O O O Si O O Si O O Hf Hf O O O O Hf O Hf O O O O O O O Hf O O O O Hf Hf O O O Hf Hf O O Hf Hf O O O Hf O O O O O O O Hf Hf O Hf O O O O O O O O Hf O Hf O Hf Hf O O Hf O Hf O Hf O Hf Hf O O Sn O Sn O O Sn O O O Sn O", "tags": "000101000001100001110101011000110100001110110110101011000011010011101011212221211122111211212222122122212211221122212211112211121211211221221111111111111111", "positions_angstrom": [[4.517, 4.554, 6.263], [3.075, 4.313, 6.956], [4.161, 9.939, 6.28], [10.036, 9.273, 14.743], [8.043, 7.101, 6.346], [4.502, 0.593, 10.244], [4.951, 3.144, 5.606], [3.866, 0.668, 8.761], [1.1, 3.578, 8.623], [8.564, 9.489, 8.712], [5.426, 1.963, 6.623], [8.486, 0.93, 10.791], [7.805, 3.055, 12.347], [9.339, 2.092, 8.351], [1.422, 2.11, 6.516], [8.844, 5.83, 5.749], [1.598, 0.598, 7.096], [6.686, 9.486, 10.397], [1.23, 1.47, 12.288], [10.52, 0.236, 15.259], [9.036, 8.365, 6.408], [3.397, 6.336, 10.882], [6.899, 2.22, 7.189], [1.109, 4.694, 16.486], [2.257, 0.732, 8.575], [4.836, 5.551, 11.052], [8.247, 9.885, 10.234], [7.51, 6.721, 7.843], [4.508, 1.939, 7.977], [8.569, 0.456, 6.454], [2.919, 7.599, 13.219], [0.319, 9.145, 11.68], [5.689, 4.797, 7.37], [4.437, 3.958, 11.175], [2.621, 10.382, 6.061], [6.006, 6.187, 8.142], [9.541, 4.578, 6.465], [8.461, 1.982, 6.97], [2.563, 4.411, 13.039], [5.73, 5.92, 9.726], [9.374, 8.993, 10.986], [9.264, 9.726, 7.244], [3.435, 3.283, 12.263], [2.99, 7.727, 11.587], [1.624, 3.633, 7.07], [10.962, 8.299, 15.606], [8.941, 2.302, 11.519], [5.227, 0.574, 5.808], [1.156, 3.227, 15.799], [0.638, 4.596, 6.205], [9.658, 3.378, 10.54], [5.017, 7.252, 7.421], [0.984, 0.122, 11.466], [5.275, 9.934, 11.11], [9.304, 4.631, 8.098], [4.519, 5.859, 5.272], [5.155, 7.275, 5.795], [0.322, 10.137, 7.289], [1.462, 8.132, 11.146], [5.755, 10.386, 12.561], [6.736, 7.377, 5.411], [4.183, 2.303, 13.327], [4.384, 8.617, 5.374], [4.37, 9.854, 7.92], [1.101, 5.751, 15.253], [6.225, 4.036, 14.227], [7.401, 2.979, 13.942], [8.979, 3.137, 5.948], [4.136, 8.786, 11.195], [10.008, 3.449, 8.983], [2.247, 2.413, 11.492], [8.687, 3.529, 14.86], [4.569, 3.046, 20.992], [6.456, 6.654, 18.31], [9.812, 1.635, 20.507], [4.571, 1.673, 22.467], [2.822, 4.164, 20.69], [2.4, 5.043, 17.42], [1.07, 3.049, 20.988], [10.201, 4.923, 17.29], [6.366, 1.419, 18.374], [8.025, 8.014, 18.934], [6.318, 1.635, 20.506], [4.567, 6.933, 22.438], [8.755, 7.31, 16.748], [6.176, 8.106, 16.968], [7.957, 0.244, 18.674], [2.824, 9.42, 20.678], [8.22, 3.901, 17.172], [1.303, 0.193, 18.662], [8.07, 4.494, 22.511], [4.72, 5.582, 18.377], [4.566, 4.491, 22.513], [1.073, 8.304, 20.959], [6.318, 5.642, 22.076], [9.818, 4.161, 20.696], [5.5, 6.026, 12.437], [4.575, 9.73, 22.497], [9.822, 0.379, 22.084], [6.474, 9.99, 14.336], [6.317, 4.161, 20.701], [1.072, 4.494, 22.505], [8.072, 8.3, 20.963], [10.248, 2.153, 14.99], [1.069, 6.933, 22.43], [6.315, 6.888, 20.484], [4.52, 2.918, 18.787], [9.631, 6.676, 18.317], [6.327, 9.418, 20.682], [2.822, 6.893, 20.48], [4.559, 10.209, 15.036], [4.554, 0.363, 18.42], [8.067, 1.676, 22.468], [1.074, 9.731, 22.497], [1.072, 1.675, 22.458], [9.888, 1.118, 18.533], [4.574, 8.301, 20.96], [8.067, 6.934, 22.439], [4.814, 4.127, 16.967], [2.626, 0.303, 16.549], [9.45, 2.155, 16.844], [9.859, 9.762, 17.587], [9.814, 6.89, 20.481], [8.076, 9.73, 22.502], [8.056, 5.38, 18.618], [6.59, 5.366, 16.506], [6.436, 2.872, 16.94], [2.821, 5.642, 22.069], [3.016, 8.105, 16.854], [8.067, 3.047, 20.994], [1.092, 2.695, 18.823], [4.625, 9.423, 17.064], [9.819, 5.641, 22.071], [1.067, 7.672, 18.588], [6.485, 10.517, 16.63], [6.325, 0.379, 22.086], [2.825, 1.637, 20.505], [3.021, 6.775, 18.389], [9.822, 9.418, 20.679], [2.825, 0.379, 22.083], [6.275, 7.951, 14.27], [2.765, 1.664, 18.31], [1.282, 9.304, 17.091], [4.552, 8.097, 18.863], [8.097, 2.774, 18.872], [7.998, 9.183, 17.146], [1.674, 1.374, 13.847], [3.403, 1.33, 14.877], [7.293, 1.412, 14.294], [3.64, 2.597, 16.386], [2.686, 5.956, 14.188], [8.425, 9.355, 15.001], [10.442, 8.98, 13.224], [4.266, 5.597, 15.331], [6.046, 6.029, 14.391], [10.171, 2.023, 12.64]]}, "run_times": ["melt and quench of 2 cells with the learned potential PET-MAD, 64 runs (156 atoms): 2,024 to 5,084 s each on 4 vCPUs (AMD EPYC, Intel Xeon).", "r²SCAN relaxation, 128 runs (156 atoms): 91 to 918 s each on 16 vCPUs (AMD EPYC, Intel Xeon).", "HSE06 single point, 4 runs (156 atoms): 401 to 711 s each on 16 vCPUs (AMD EPYC, Intel Xeon)."]}